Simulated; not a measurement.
{"material": "amorphous Si₄₂Al₄₀Zr₁₈ oxide", "nominal_atomic_percent": {"Al": 14.29, "O": 64.29, "Si": 15.0, "Zr": 6.43}, "how_its_cells_were_made": "The learned potential PET-MAD-S 1.6 cooled 6 melts of about 98 atoms (starting temperature 3800 to 4300 K) at 83 to 95 K/ps, with its pressure corrected to DFT's, to 45% of their starting temperature, and then to 300 K in a few ps. VASP, in r²SCAN+rVV10 without spin, then relaxed each glass's atoms and volume at 0 K. Springs kept the hot anions from pairing. So fast a quench leaves more disorder than a real glass has, and the composition may really crystallise or unmix.", "cell": "Number 3 of 6. One cell's values scatter about the glass's.", "atoms_in_the_cell": {"Al": 14, "O": 63, "Si": 15, "Zr": 6}, "structure": {"method": "A learned potential's quench, last relaxed in r²SCAN+rVV10 by our DFT code.", "cubic_cell_side_angstrom": 10.865, "positions_angstrom": {"Al": [[4.82, 7.68, 10.75], [5.04, 5.1, 8.76], [7.26, 5.56, 10.09], [5.66, 9.31, 8.81], [9.83, 0.02, 6.51], [6.86, 2.83, 8.11], [8.92, 0.96, 9.79], [9.57, 7.84, 10.77], [3.41, 7.77, 2.21], [1.8, 6.08, 4.79], [2.2, 4.98, 8.0], [9.02, 9.4, 2.9], [4.18, 2.35, 2.06], [0.26, 4.2, 6.41]], "O": [[1.16, 7.64, 5.04], [1.89, 5.08, 6.27], [3.76, 0.77, 2.65], [2.05, 6.47, 8.75], [2.34, 9.37, 7.55], [2.94, 6.26, 3.27], [8.73, 1.96, 0.68], [9.85, 5.38, 1.79], [5.05, 7.08, 1.57], [9.57, 8.34, 9.14], [0.18, 6.9, 10.86], [10.33, 1.87, 9.36], [0.1, 0.71, 1.29], [9.07, 0.0, 8.19], [4.38, 2.64, 0.25], [5.61, 6.28, 9.95], [8.65, 0.2, 2.56], [5.54, 1.56, 4.56], [8.29, 10.3, 10.55], [4.44, 8.91, 3.18], [3.17, 3.59, 2.67], [8.18, 6.78, 0.33], [5.71, 7.0, 4.95], [7.87, 2.99, 4.28], [8.18, 8.35, 4.07], [1.05, 9.62, 10.21], [9.18, 9.14, 6.56], [7.54, 4.49, 0.68], [5.74, 4.28, 4.81], [10.37, 2.97, 5.57], [10.67, 9.64, 3.73], [3.46, 0.65, 6.35], [6.26, 0.66, 0.88], [7.16, 8.79, 8.0], [5.07, 5.48, 7.08], [5.96, 9.16, 10.57], [6.28, 3.99, 9.37], [3.52, 4.19, 9.0], [10.01, 2.32, 3.12], [5.42, 2.38, 7.28], [9.88, 8.8, 1.38], [0.67, 0.3, 6.58], [5.88, 2.92, 2.43], [5.33, 10.76, 8.05], [7.4, 6.09, 2.83], [10.01, 5.46, 6.75], [3.46, 1.55, 8.81], [1.61, 5.12, 1.23], [6.02, 9.64, 5.15], [2.29, 9.98, 4.88], [4.31, 8.24, 9.02], [3.12, 8.07, 0.42], [0.91, 3.72, 8.11], [8.98, 0.85, 5.29], [7.24, 9.14, 1.9], [1.88, 8.68, 2.65], [7.5, 6.05, 6.22], [8.02, 3.67, 7.17], [8.24, 5.8, 8.71], [7.39, 1.78, 9.4], [1.8, 2.74, 10.38], [1.06, 4.82, 3.85], [10.61, 4.32, 10.4]], "Si": [[4.47, 1.14, 7.6], [9.31, 2.28, 4.6], [8.75, 9.25, 8.17], [1.19, 8.95, 4.13], [6.99, 10.12, 0.62], [6.28, 2.9, 4.06], [3.32, 2.75, 9.88], [5.96, 5.58, 5.73], [8.28, 5.66, 1.6], [0.41, 3.1, 9.58], [2.2, 4.82, 2.71], [2.1, 10.51, 6.47], [0.15, 5.44, 0.63], [9.59, 1.32, 1.94], [8.52, 5.2, 7.26]], "Zr": [[2.27, 8.31, 9.27], [0.79, 9.76, 1.21], [6.22, 7.77, 3.04], [7.29, 8.37, 5.8], [4.43, 10.74, 4.25], [6.74, 2.55, 0.37]]}}, "density": {"method": "The volume that VASP's r²SCAN+rVV10 gave after the learned potential's quench.", "known_error": "It was 4% from the measured density (root mean square) in 45 oxide glasses and dense films.", "g_per_cm3": 3.05}, "thermal_conductivity": {"method": "Calculated by the harmonic theory of Allen and Feldman, in r²SCAN+rVV10 without spin, by our plane-wave PAW DFT code. That relaxed the cell's atoms again at its volume, to 0.003 eV/Å, and found its force constants by perturbation theory, at 500 eV and Γ. They were interpolated to 4×4×4 wavevectors, with the long-ranged forces of the Born charges. A mode's diffusivity sums its couplings to the others by the heat flux, and we gave that sum's delta function a Gaussian's standard deviation of 1.5 meV, which is four spacings of the lower half of the modes. The modes have Bose–Einstein statistics, and the structure is frozen at every temperature. Anharmonicity, the long free paths of sound waves, any electrons' heat and a film's interfaces are left out.", "known_error": "It usually reads low, and it failed its check on films. For about 55 bulk oxide glasses at room temperature, it gave a median 0.8 of the measured value, and 0.65 to 1.1 for eight in ten. About a quarter of those were measured as diffusivities, which we multiplied by our own heat capacities. For 19 oxide and nitride films the median was 0.8 too, but that range was 0.5 to 1.6, and it predicted the changes between one laboratory's films no better than assuming none. In–Zn and In–Ga–Zn oxides read 0.45 to 0.75, and no oxide of Hf or Zr could be checked. Other temperatures are nearly unchecked, and the cold values can be much lower still, as Si₃N₄'s was at 100 K.", "at_300_k_w_per_m_k": 0.893, "along_x_y_and_z_at_300_k_w_per_m_k": [0.865, 0.874, 0.941], "by_temperature_w_per_m_k": {"100 K": 0.418, "150 K": 0.597, "200 K": 0.726, "250 K": 0.822, "300 K": 0.893, "400 K": 0.989, "500 K": 1.05, "600 K": 1.08}}, "dielectric_response": {"method": "Perturbation theory in r²SCAN+rVV10 by our DFT code, on a shifted 2×2×2 mesh, with the ions' part from the harmonic modes at Γ. One soft mode can dominate that part in a cell.", "known_error": "These weren't themselves checked against measurements. In 356 oxide cells both constants were a median 2% above those of a method in VASP, whose static constant erred by about 25% against measured oxides. That one was 1.6 to 1.8 times too high for five of nine films with much La or Zr, and only 0.4 to 0.6 of the four highest measured constants, those of Nb₂O₅, SrTa₂O₆, LaLuO₃ and a bismuth borate.", "electronic_dielectric_constant": 2.73, "static_dielectric_constant": 7.34, "mean_born_charges_e": {"Al": 2.77, "O": -1.82, "Si": 3.29, "Zr": 4.47}}, "run_times": ["r²SCAN+rVV10 relaxation, perturbation theory with a field and Allen–Feldman sums in our DFT code (98 atoms): 364 s on 16 vCPUs (AMD EPYC)."]}